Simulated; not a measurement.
{"formula": "ZnBe2S3", "space_group": "Fdd2", "property": "point defect", "of": {"defect": "Zn vacancy"}, "method": {"name": "HSE06 supercell at one k-point, with the atoms held where r²SCAN left them after a search in PBEsol, and corrected for its size", "program": "VASP 6.6.1, with our DFT code for the band gap and the permittivities, and pydefect 0.10.1 for the correction", "known_error": "This sort of defect wasn't checked systematically, but donors' levels deeper than 0.1 eV were 0.3 eV from measured ones on average, and anion vacancies' 0.5 eV; it binds localised holes less deeply than our study in r²SCAN, by up to 2 eV in the widest gaps."}, "notes": ["Charges from +4 to −2 were calculated, in a supercell of 72 atoms whose images lie 10.0 Å apart. There, at one mean-value k-point, away from Γ, VASP relaxed 46 defect structures with PBEsol, and then, with r²SCAN, the best at each charge that the defect held. A relaxation stops, often at its first step in the second functional, once it is predicted to gain under 4 meV more in the first or 8 meV in the second, and that gain is counted. One that runs out of steps may have up to 50 meV left. The size correction (after Kumagai and Oba) uses a static permittivity of 7.7 to 7.8 by axis.", "At a charge of 0 or above, the vacancy's holes can bond the anions around it in many ways. So further starting structures brought those anions together, or moved one towards the empty site. The most promising new structures, if any, were also relaxed in r²SCAN, and count where it finds them clearly lower. A still lower one isn't ruled out.", "Only the nearest neighbours are listed, so longer bonds may be left out.", "The remaining notes are on the crystal's structure and ground state.", "The gap in r²SCAN is typically 20 to 30% too narrow, by our tests."], "caution": "Some of these results are doubtful; see the notes after them.", "structure": {"cell": {"a": 7.148, "b": 21.424, "c": 10.031}, "sites": [["Zn", "16b", 0.0017, 0.1696, 0], ["Be", "8a", 0, 0, 0.0005], ["Be", "8a", 0, 0, 0.4999], ["Be", "16b", 0.0009, 0.1656, 0.4991], ["S", "16b", 0.0018, 0.2576, 0.1332], ["S", "16b", 0.0161, 0.4212, 0.6233], ["S", "16b", 0.0162, 0.0825, 0.6174]], "relaxed_in": "r²SCAN", "starting_structure": "a calculated one from the Alexandria database"}, "values": {"host_band_gap_eV": 4.1, "stable_charges": null, "transition_levels": [{"charges": "+2/0", "above_valence_band_eV": null, "below_conduction_band_eV": null}, {"charges": "0/-1", "above_valence_band_eV": 1.04, "below_conduction_band_eV": 3.06}, {"charges": "-1/-2", "above_valence_band_eV": 1.26, "below_conduction_band_eV": 2.84}]}, "ground_state": {"method": "r²SCAN", "program": "our DFT code", "energy_above_hull_meV_per_atom": 19, "magnetic_order": "none"}, "notes_on_the_results": {"notes": ["VASP then ran HSE06 on five of the defect's structures and on the perfect cell, with the atoms held. Those are the states that were stable in r²SCAN or might become so, and the hybrid hasn't tested any other charge. The valence-band top is the perfect cell's highest level, moved by r²SCAN's step from its k-point to the true top, and the gap of 4.1 eV is HSE06's by our DFT code.", "As the Fermi level rises through the gap, the defect's charge seems to go from +2 to 0, then −1, then −2. (+2/0) isn't settled: at a charge of +1, no state was found that holds its electron, but with a calculated band mass of 0.39 free-electron masses that would be bound too tightly for a hydrogen-like model. Whatever that state's energy, the charges +2 and 0 cross 0.63 eV above the valence-band top and 3.47 eV below the conduction-band bottom. The charge of 0 may not be stable at all, since the state at a charge of +1 may lie lower. (0/−1) lies 1.04 eV above the valence-band top and 3.06 eV below the conduction-band bottom. (−1/−2) lies 1.26 eV above the valence-band top and 2.84 eV below the conduction-band bottom.", "Counting from the valence-band top, the study from r²SCAN's energies, in the same gap, has (+2/−1) unsettled at 0.61 eV; (−1/−2) at 1.60 eV. That study's energy at a charge of −1 isn't plain r²SCAN's, whose self-interaction tends to spread a carrier. The trapped hole's energy is taken from its orbital, as calculated in the same structure without that carrier.", "At a charge of −2, its 4 nearest S (at first 2.31 Å away) move about 0.1 Å inwards. At a charge of −1, with one unpaired electron and 55% of the atoms' spin on one S, its 4 nearest S (at first 2.31 Å away) move about 0.05 Å inwards. At a charge of 0, one S atom nearby moves 1.0 Å towards the site, and then has 1 S at 2.14 Å, 1 Be at 2.17 Å and 1 Zn at 2.36 Å, while one other S atom moves 0.5 Å towards the site. At a charge of +2, one S atom nearby moves 2.0 Å, into the empty site, and then has 2 S at 2.10 Å.", "With self-interaction taken out, the study in r²SCAN traps a hole 1.60 eV from the valence-band top, at a charge of −1. Methods can differ by half an eV or more on such a carrier, even on one structure.", "The charge −1 is stable by only 0.11 eV, which is within this method's error, so it may not be stable at all. HSE06 often makes so wide a gap too narrow, by a few tenths of an eV or, in the widest, by over 2 eV, so levels may lie further from one edge or both than is given, and one just inside the true gap may be missed."]}, "run_times": {"this_property": ["Our DFT code, r²SCAN single point (24 atoms, 32 k-points): 13 s on 4 vCPUs (Intel Xeon).", "Our DFT code, HSE06 single point with band energies (24 atoms, 15 k-points, bands at 1 k-point): 45 s on 16 vCPUs (AMD EPYC).", "Our DFT code, r²SCAN single point with band energies (24 atoms, 63 k-points, bands at 4 k-points): 18 s on 4 vCPUs (Intel Xeon).", "Our DFT code, r²SCAN DFPT Γ-point phonons, permittivity and Born charges with their ground state (24 atoms, 32 k-points, further k-points of its own for the field's response): 78 s on 16 vCPUs (AMD EPYC).", "pydefect, finite-size charge corrections, 51 runs: 1 to 5 s each on 4 vCPUs (AMD EPYC), summing to 2.1 min.", "Its runs, timed or not, include those on the perfect crystal, and the semilocal search for the defect's structures."]}}